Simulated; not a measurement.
{"formula": "TlCuHgS2", "space_group": "P2/c", "property": "effective masses", "method": {"name": "r²SCAN+rVV10 without spin–orbit coupling or phonons, as the bare bands' conductivity masses, averaged over each edge's carriers at 300 K", "program": "The DFT code and BoltzTraP2 26.3.1"}, "notes": ["A carrier's mass is the harmonic mean over directions.", "The distance to the next band is the least at one k-point, among the states within 0.1 eV of the edge.", "Spin–orbit coupling on its heavy atoms can change the masses markedly.", "Coordinates of k are in the reciprocal axes of the conventional cell.", "The remaining notes are on the crystal's structure and ground state.", "r²SCAN+rVV10 puts Cu's and Ag's filled d levels too high, so such a compound's gap is typically 0.6 to 1.1 eV too narrow, and can close."], "caution": "Some of these results are doubtful; see the notes after them.", "values": {"electron_mass_mₑ": 0.25, "electron_masses_by_direction_mₑ": {"at 15° from [10−1]": 0.11, "along b": 0.5, "at 11° from [101]": 1.0}, "electron_density_of_states_mass_mₑ": 0.37, "effective_density_of_conduction_states_at_300_K_per_cm3": 5.6e+18, "conduction_bottom_at": "zone-boundary point k = (0.5, 0, 0)", "distance_to_the_next_conduction_band_eV": 0.99, "hole_mass_mₑ": 0.89, "hole_masses_by_direction_mₑ": {"at 14° from [10−1]": 0.67, "along b": 0.83, "at 10° from [101]": 1.5}, "hole_density_of_states_mass_mₑ": 1.1, "effective_density_of_valence_states_at_300_K_per_cm3": 2.7e+19, "valence_top_at": "zone-boundary point k = (0, 0.5, 0)", "distance_to_the_next_valence_band_eV": 0.65}, "structure": {"cell": {"a": 6.714, "b": 5.146, "c": 7.234, "beta": 105.6}, "sites": [["Tl", "2e", 0, 0.3102, 0.25], ["Cu", "2b", 0.5, 0.5, 0], ["Hg", "2f", 0.5, 0.9244, 0.25], ["S", "4g", 0.263, 0.2136, 0.9609]], "relaxed_in": "r²SCAN+rVV10", "starting_structure": "a calculated one from the Alexandria database"}, "ground_state": {"method": "r²SCAN+rVV10", "program": "dft", "energy_above_hull_meV_per_atom": 71, "magnetic_order": "none"}, "notes_on_the_results": {"notes": ["The gap of these bands, 0.44 eV, is well under HSE06's with spin–orbit coupling, 0.86, so a light band's mass is probably too light."], "on_the_method": {"known_error": "These bands' gap is far from HSE06's, which our tests don't cover, and a light band's mass can then be off by a factor of two or more."}}, "run_times": {"this_property": ["r²SCAN+rVV10 single point with band energies, 5 runs (10 atoms, 90 k-points): from 6 s (bands at 74 k-points) to 26 s (bands at 286 k-points) on 16 vCPUs (Intel Xeon), summing to 83 s.", "r²SCAN+rVV10 single point with band energies (10 atoms, 90 k-points, bands at 20 k-points): 17 s on 4 vCPUs (Intel Xeon).", "BoltzTraP2, band interpolation and Boltzmann transport (10 atoms, 2 bands, 602 irreducible k-points): 24 s on 4 vCPUs (Intel Xeon).", "Together these used 25 vCPU-minutes."]}}